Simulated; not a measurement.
{"formula": "In2Nb3Se4S2", "space_group": "P-6m2", "property": "plasma frequency and Fermi velocity", "method": {"name": "r²SCAN+rVV10", "program": "The DFT code and BoltzTraP2 26.3.1", "known_error": "In our tests on 28 metals, its plasma frequencies missed the measured ones by 13% in the median and were mostly too high, most of all in the magnets Fe and FeSn, at 1.7 and 2.6 times the measured."}, "notes": ["BoltzTraP2 interpolated the bands from 80 irreducible k-points. The sums over the Fermi surface are at 300 K, without spin–orbit coupling. The plasma frequency is Drude's, unscreened. All electrons are taken to have one mean free path λ, which isn't calculated. Correlations that make electrons heavier are left out."], "caution": "The crystal's structure or ground state is in some doubt; see the notes after the results.", "structure": {"cell": {"a": 3.437, "c": 23.38}, "sites": [["In", "2g", 0, 0, 0.1849], ["Nb", "1a", 0, 0, 0], ["Nb", "2g", 0, 0, 0.3506], ["Se", "2h", "1/3", "2/3", 0.0716], ["Se", "2h", "1/3", "2/3", 0.4221], ["S", "2h", "1/3", "2/3", 0.2852]], "relaxed_in": "r²SCAN+rVV10", "starting_structure": "a calculated one, made by putting other elements into a structure from the Materials Project or the Crystallography Open Database and relaxing it with the learned potential PET-OMat"}, "values": {"plasma_frequency_eV": 2.0, "rms_fermi_velocity_1e5_m_per_s": 3.2, "resistivity_times_mean_free_path_1e-16_ohm_m2": 41.3, "lowest_plasma_frequency_eV": 1.12, "highest_plasma_frequency_eV": 2.32, "resistivity_times_mean_free_path_along_best_axis_1e-16_ohm_m2": 31.2, "resistivity_times_mean_free_path_along_worst_axis_1e-16_ohm_m2": 115}, "ground_state": {"method": "r²SCAN+rVV10", "program": "dft", "energy_above_hull_meV_per_atom": 55, "magnetic_order": "none"}, "notes_on_the_results": {"notes": ["The plasma frequency is 2.32 eV in the ab plane and 1.12 along c, with a root mean square of 2.00. On their own k-mesh, these sums have 0.33 states per eV and atom at the Fermi level.", "The resistivity times λ is 31.2 × 10⁻¹⁶ Ω m² in the ab plane and 115 along c, with a harmonic mean of 41.3.", "The remaining notes are on the crystal's structure and ground state.", "The crystal's relaxation moved far from the starting structure."]}, "run_times": {"this_property": ["r²SCAN+rVV10 single point with band energies, 3 runs (11 atoms, 288 k-points): from 12 s (bands at 48 k-points) to 40 s (bands at 320 k-points) on 16 vCPUs (AMD EPYC), summing to 67 s.", "BoltzTraP2, band interpolation and Boltzmann transport, 2 runs (11 atoms, 5 bands): 5 s (48 irreducible k-points) and 5 s (80 irreducible k-points) on 4 vCPUs (AMD EPYC).", "Together these used 19 vCPU-minutes."]}}